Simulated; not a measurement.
{"formula": "TlPb2InCl8", "space_group": "P2/m", "property": "effective masses", "method": {"name": "r²SCAN+rVV10 without spin–orbit coupling or phonons, as the bare bands' conductivity masses, averaged over each edge's carriers at 300 K", "program": "The DFT code and BoltzTraP2 26.3.1", "known_error": "Without spin–orbit coupling, masses in compounds of Tl, Pb, Bi, Po or At can be far off, and in our tests on two lead chalcogenides were about four times the measured ones or more."}, "notes": ["A carrier's mass is the harmonic mean over directions.", "The distance to the next band is the least at one k-point, among the states within 0.1 eV of the edge.", "Spin–orbit coupling on its heavy atoms can change the masses markedly.", "Coordinates of k are in the reciprocal axes of the conventional cell.", "The remaining notes are on the crystal's structure and ground state.", "Without spin–orbit coupling, the gap in r²SCAN+rVV10 of a halide of Tl or Pb is typically about 10% too narrow.", "With spin–orbit coupling a gap in r²SCAN+rVV10 is usually too narrow, so it needn't be nearer the real one than the gap without."], "values": {"electron_mass_mₑ": 0.86, "electron_masses_by_direction_mₑ": {"at 4° from [101]": 0.39, "at 6° from [10−1]": 1.2, "along b": 11}, "electron_density_of_states_mass_mₑ": 2.1, "effective_density_of_conduction_states_at_300_K_per_cm3": 7.8e+19, "conduction_bottom_at": "near k = (0.28, 0.5, 0.3)", "distance_to_the_next_conduction_band_eV": 0.97, "hole_mass_mₑ": 1.6, "hole_masses_by_direction_mₑ": {"along b": 0.81, "at 4° from [10−1]": 2.0, "at 3° from [101]": 6.9}, "hole_density_of_states_mass_mₑ": 3.3, "effective_density_of_valence_states_at_300_K_per_cm3": 1.5e+20, "valence_top_at": "near k = (0.2, 0.5, −0.15)", "distance_to_the_next_valence_band_eV": 0.37}, "structure": {"cell": {"a": 6.384, "b": 8.732, "c": 6.544, "beta": 90.53}, "sites": [["Tl", "1a", 0, 0, 0], ["Pb", "2l", 0.5, 0.2545, 0.5], ["In", "1b", 0, 0.5, 0], ["Cl", "2m", 0.2575, 0, 0.6085], ["Cl", "2n", 0.2168, 0.5, 0.6727], ["Cl", "4o", 0.241, 0.2946, 0.1377]], "relaxed_in": "r²SCAN+rVV10", "starting_structure": "a calculated one from the Alexandria database"}, "ground_state": {"method": "r²SCAN+rVV10", "program": "dft", "energy_above_hull_meV_per_atom": 82, "magnetic_order": "none"}, "run_times": {"this_property": ["r²SCAN+rVV10 single point with band energies, 6 runs (12 atoms, 36 k-points): from 8 s (bands at 22 k-points) to 29 s (bands at 320 k-points) on 16 vCPUs (Intel Xeon), summing to 1.8 min.", "r²SCAN+rVV10 single point with band energies (12 atoms, 36 k-points, bands at 2 k-points): 15 s on 4 vCPUs (Intel Xeon).", "BoltzTraP2, band interpolation and Boltzmann transport (12 atoms, 3 bands, 560 irreducible k-points): 13 s on 4 vCPUs (AMD EPYC).", "Together these used 30 vCPU-minutes."]}}